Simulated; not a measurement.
{"material": "amorphous SiO₂/largely crystalline HfO₂ with an oxide layer of 50% Bi and 50% Sn, at 3.6×10¹⁴ cations/cm²", "family": "thinner and thicker dipole layers between amorphous silica and largely crystalline hafnia", "design": {"dopant": "Bi", "codopant": "Sn", "share": 50, "cations": 4}, "added_cations_1e14_per_cm2": {"Bi": 1.81, "Sn": 1.81}, "method": "Learned potentials made this structure. NEP89 quenched the two films, and PET-MAD relaxed them, and then, with every mass set to 25 u, melted the middle of the stack at 5000 K, held it at 3200 K for 4.5 ps, cooled it to 1400 K in 9 ps and then to 100 K, and relaxed it. r²SCAN at 500 eV (PAW, Γ point, dipole correction) then relaxed it for up to 12 steps, towards 0.12 eV/Å. Atoms tagged 0 stayed where the potentials put them, and those tagged 2 moved as one body. The undoped stacks' and crystalline oxides' values were calculated beforehand in the DFT code, with the same PAW files. A threshold shift is the vacuum step of a blank, which is the same stack with a layer of HfO₂, less this stack's. The blank's layer has as many cations as this one. What HSE06 adds to the blank is taken from a blank with eight. No cell was tested for whether bonds still join the silica to the hafnia.", "check_against_measurements": "At this dose the method failed its check. With La, Al and Y, mean shifts from the blank were 0.165 V off, where predicting no shift gives 0.166, though the three came out in the measured order. From the stack with no layer, which wasn't the check's zero, they were 0.05 V off. The measured values were interpolated or scaled from other doses, and the other elements and quantities are unchecked at this one. No measured shift was compared for Bi. No measured shift was compared for Sn.", "limits": "There is no silicon channel, gate metal or fixed charge, and the layer was put at the interface by hand. The potentials have no explicit long-range electrostatics. PET-MAD's energies favour large dipoles more than r²SCAN's do, so it probably exaggerates differences between layers. The slab's free faces can set its gap. The melt's height is fixed by an assumed volume for each oxide, which the added thickness mostly repeats.", "note": "This is one small glass. Its step scatters from glass to glass by 0.6 to 1.2 V, depending on the layer, so only the mean of many is a prediction. A state's shares are as the DFT code divides it among the atoms, and another division would give other shares.", "zero_of_the_shifts": "The blank only adds HfO₂ to HfO₂, which should shift nothing, yet its vacuum step lies 0.21 ± 0.05 V from that of the stack with no layer, for an unknown cause. So the zero of these shifts is unsure by about that much, and those from the blank were mostly more negative than the measured ones. This layer's mean shift is negative from the blank and positive from the stack with no layer, so the calculation doesn't show which way it moves a threshold.", "threshold_shift_of_all_cells_V": {"mean": -0.192, "standard_error": 0.061, "cells": 123, "mean_from_the_stack_with_no_layer": 0.01}, "r2SCAN": {"vacuum_step_hafnia_less_silica_eV": -0.842, "slab_gap_eV": 3.646, "highest_filled_state_shares": {"O": 0.94, "Si": 0.0, "Hf": 0.05, "Sn": 0.0, "Bi": 0.01}, "lowest_empty_state_shares": {"O": 0.53, "Si": 0.0, "Hf": 0.11, "Sn": 0.28, "Bi": 0.08}, "threshold_shift_V": 0.178, "largest_force_left_eV_per_angstrom": 0.111, "dopants": {"Bi": {"effective_coordination_number": 3.0, "oxygen_bond_angstrom": 2.123, "share_of_its_oxygens_on_Si": 0.33, "share_of_its_oxygens_on_Hf": 0.83}, "Sn": {"effective_coordination_number": 4.81, "oxygen_bond_angstrom": 2.011, "share_of_its_oxygens_on_Si": 0.0, "share_of_its_oxygens_on_Hf": 1.0}}, "Si_O_Si_bridges": 46, "oxygens_on_one_Si": 4, "O_O_bonds": 0}, "structure_from_the_learned_potentials": {"cell_angstrom": [10.5, 10.5, 28.0], "elements": "O Si Si O Si Si O O O O O O O O Si Si O Si O O Si O Si O O O O O O O O O Si Si Si Si O Si O O O O O O O O O Si Si Si O O Si O Si Si Si O O Si O Si O O O O O O O O Si O O O O Hf O Hf Hf O O Hf O O Hf O O O O O O O O O Hf O O O O Hf Hf O Hf Hf Hf O O Hf O Hf O O Hf Hf Hf O Hf O Hf Hf O Hf O O O O O O O O O O O O Hf O O Hf O O Hf Hf O O O O O Sn Bi Bi O O O O Sn", "tags": "00111101010010011110101010000111100000111001111110000100010111100000100121211221211121122222111212121221122221222221121211111112212111122221121211111111111", "positions_angstrom": [[3.792, 8.636, 7.646], [7.759, 6.128, 5.913], [9.775, 1.18, 9.432], [5.435, 9.56, 12.296], [0.026, 8.727, 8.928], [2.21, 9.455, 10.913], [2.529, 9.743, 5.717], [4.026, 5.33, 9.847], [0.84, 8.974, 7.52], [9.652, 7.364, 8.974], [9.82, 1.981, 8.049], [0.315, 0.647, 6.029], [1.01, 8.652, 10.22], [5.934, 2.507, 5.623], [5.158, 8.145, 8.388], [5.936, 0.583, 12.01], [7.7, 3.455, 11.79], [3.226, 0.997, 9.035], [7.417, 0.841, 12.64], [5.305, 6.587, 8.005], [1.752, 1.77, 11.278], [7.894, 6.068, 7.524], [4.976, 5.452, 11.164], [7.062, 10.428, 5.577], [6.535, 3.156, 9.489], [6.581, 5.103, 5.465], [7.075, 1.338, 7.775], [5.059, 8.904, 5.34], [7.426, 7.683, 5.504], [5.193, 8.332, 9.981], [3.194, 10.074, 9.795], [5.984, 0.796, 10.406], [7.425, 4.186, 10.362], [0.003, 4.905, 6.052], [1.467, 10.311, 6.802], [2.9, 5.617, 5.846], [6.392, 8.9, 7.645], [5.436, 4.038, 5.93], [4.535, 4.141, 11.968], [4.936, 6.803, 12.072], [8.577, 1.52, 10.451], [0.161, 3.307, 5.899], [8.515, 2.015, 5.726], [6.508, 5.464, 10.663], [1.791, 0.211, 11.864], [0.501, 1.754, 10.289], [9.518, 6.744, 16.703], [8.401, 1.994, 11.999], [6.087, 1.672, 9.023], [7.073, 1.446, 6.156], [10.377, 5.223, 7.651], [4.625, 1.343, 8.354], [3.629, 8.592, 6.01], [8.758, 4.811, 9.671], [6.535, 8.962, 6.006], [9.963, 1.967, 6.429], [4.356, 5.309, 8.27], [5.023, 1.706, 12.802], [9.2, 5.596, 5.331], [4.91, 3.285, 13.269], [2.966, 2.075, 10.223], [4.707, 8.312, 11.532], [9.665, 10.087, 9.153], [1.372, 5.433, 5.378], [4.016, 4.548, 5.259], [2.956, 5.472, 7.472], [5.168, 4.098, 7.546], [2.117, 0.875, 7.876], [9.576, 2.224, 13.051], [3.246, 7.139, 5.438], [9.157, 5.873, 8.504], [2.453, 1.535, 17.018], [4.286, 7.426, 22.741], [4.19, 0.982, 19.038], [0.789, 10.24, 22.696], [4.229, 7.998, 17.026], [9.944, 9.664, 16.775], [0.788, 3.62, 21.206], [4.289, 8.872, 21.219], [0.913, 6.274, 18.354], [6.04, 5.035, 20.724], [2.619, 5.163, 18.639], [8.109, 6.558, 18.987], [5.514, 2.77, 16.424], [4.287, 3.619, 21.208], [2.238, 8.682, 16.981], [9.212, 1.529, 17.53], [6.04, 10.285, 20.734], [0.787, 4.985, 22.681], [7.786, 10.239, 22.695], [7.79, 4.986, 22.681], [2.538, 5.034, 20.725], [8.076, 2.153, 15.347], [0.818, 3.815, 18.938], [2.636, 10.297, 18.496], [7.785, 2.182, 22.737], [6.097, 7.88, 17.77], [7.785, 7.426, 22.74], [6.408, 5.028, 17.068], [6.037, 6.281, 22.311], [5.961, 10.122, 18.434], [4.286, 2.18, 22.739], [0.788, 8.873, 21.221], [0.557, 2.453, 17.478], [7.452, 2.857, 17.313], [2.538, 2.505, 20.924], [9.538, 7.759, 20.929], [7.788, 8.872, 21.22], [9.536, 10.285, 20.739], [6.241, 6.121, 18.756], [6.037, 7.758, 20.928], [2.537, 10.286, 20.737], [9.537, 6.28, 22.311], [9.536, 1.038, 22.32], [2.537, 6.281, 22.311], [0.626, 9.015, 19.061], [9.485, 5.26, 18.513], [0.788, 2.182, 22.736], [9.529, 10.41, 18.702], [6.037, 1.034, 22.318], [4.422, 9.997, 16.933], [8.508, 10.484, 15.524], [9.456, 3.967, 16.854], [0.856, 0.985, 18.817], [6.669, 1.5, 18.423], [3.129, 4.216, 16.897], [7.839, 9.412, 19.132], [9.537, 2.506, 20.925], [4.292, 10.238, 22.693], [4.432, 6.653, 15.561], [4.289, 4.985, 22.681], [4.069, 6.45, 18.432], [0.691, 2.689, 15.358], [8.99, 5.319, 14.261], [4.836, 4.725, 15.726], [9.538, 5.034, 20.724], [6.036, 2.506, 20.925], [7.786, 3.621, 21.206], [2.538, 7.76, 20.929], [4.194, 3.832, 19.15], [9.411, 3.469, 14.678], [2.538, 1.036, 22.319], [4.14, 8.974, 19.146], [0.788, 7.426, 22.74], [8.603, 8.817, 14.472], [3.112, 8.452, 11.768], [5.962, 4.165, 14.123], [4.142, 2.425, 17.742], [7.982, 6.928, 15.206], [2.302, 1.696, 14.385], [1.8, 2.685, 12.571], [3.689, 3.31, 14.394], [7.078, 10.131, 16.599], [7.957, 3.889, 19.029], [0.447, 7.959, 17.332]]}, "structure_after_r2SCAN": {"cell_angstrom": [10.5, 10.5, 28.0], "elements": "O Si Si O Si Si O O O O O O O O Si Si O Si O O Si O Si O O O O O O O O O Si Si Si Si O Si O O O O O O O O O Si Si Si O O Si O Si Si Si O O Si O Si O O O O O O O O Si O O O O Hf O Hf Hf O O Hf O O Hf O O O O O O O O O Hf O O O O Hf Hf O Hf Hf Hf O O Hf O Hf O O Hf Hf Hf O Hf O Hf Hf O Hf O O O O O O O O O O O O Hf O O Hf O O Hf Hf O O O O O Sn Bi Bi O O O O Sn", "tags": "00111101010010011110101010000111100000111001111110000100010111100000100121211221211121122222111212121221122221222221121211111112212111122221121211111111111", "positions_angstrom": [[3.792, 8.636, 7.646], [7.759, 6.128, 5.913], [9.84, 1.217, 9.459], [5.541, 9.437, 12.283], [0.083, 8.685, 8.941], [2.23, 9.356, 10.86], [2.529, 9.743, 5.717], [4.072, 5.239, 9.862], [0.84, 8.974, 7.52], [9.622, 7.383, 8.952], [9.82, 1.981, 8.049], [0.315, 0.647, 6.029], [1.132, 8.43, 10.152], [5.934, 2.507, 5.623], [5.158, 8.145, 8.388], [5.979, 0.463, 11.939], [7.829, 3.411, 11.79], [3.234, 0.965, 9.041], [7.418, 0.798, 12.572], [5.305, 6.587, 8.005], [1.727, 1.69, 11.307], [7.894, 6.068, 7.524], [5.004, 5.357, 11.199], [7.062, 10.428, 5.577], [6.529, 3.109, 9.548], [6.581, 5.103, 5.465], [7.075, 1.338, 7.775], [5.059, 8.904, 5.34], [7.426, 7.683, 5.504], [5.178, 8.278, 9.98], [3.204, 10.021, 9.762], [6.009, 0.66, 10.334], [7.468, 4.139, 10.388], [0.003, 4.905, 6.052], [1.467, 10.311, 6.802], [2.9, 5.617, 5.846], [6.392, 8.9, 7.645], [5.436, 4.038, 5.93], [4.631, 4.072, 12.079], [4.905, 6.722, 12.071], [8.585, 1.462, 10.422], [0.161, 3.307, 5.899], [8.515, 2.015, 5.726], [6.54, 5.402, 10.722], [1.642, 0.087, 11.737], [0.487, 1.937, 10.33], [9.733, 5.914, 17.027], [8.45, 1.916, 11.987], [6.094, 1.637, 9.028], [7.073, 1.446, 6.156], [10.377, 5.223, 7.651], [4.625, 1.343, 8.354], [3.629, 8.592, 6.01], [8.761, 4.8, 9.655], [6.535, 8.962, 6.006], [9.963, 1.967, 6.429], [4.356, 5.309, 8.27], [4.975, 1.536, 12.674], [9.2, 5.596, 5.331], [4.979, 3.07, 13.283], [2.962, 1.989, 10.271], [4.739, 8.233, 11.539], [9.875, 10.108, 9.268], [1.372, 5.433, 5.378], [4.016, 4.548, 5.259], [2.956, 5.472, 7.472], [5.168, 4.098, 7.546], [2.117, 0.875, 7.876], [9.656, 1.985, 13.02], [3.246, 7.139, 5.438], [9.157, 5.873, 8.504], [2.749, 0.666, 17.271], [4.56, 6.477, 22.962], [4.427, 0.073, 19.332], [1.063, 9.291, 22.917], [4.502, 7.144, 17.283], [10.269, 8.766, 17.037], [1.062, 2.672, 21.427], [4.563, 7.923, 21.44], [1.192, 5.35, 18.58], [6.315, 4.086, 20.945], [2.896, 4.204, 18.843], [8.34, 5.592, 19.292], [5.723, 1.943, 16.461], [4.562, 2.671, 21.429], [2.516, 7.793, 17.23], [9.459, 0.605, 17.694], [6.314, 9.336, 20.955], [1.062, 4.037, 22.902], [8.06, 9.291, 22.916], [8.065, 4.038, 22.902], [2.813, 4.085, 20.946], [8.383, 1.344, 15.512], [1.077, 2.886, 19.148], [2.895, 9.434, 18.743], [8.06, 1.233, 22.958], [6.373, 6.985, 18.04], [8.06, 6.478, 22.96], [6.695, 4.102, 17.33], [6.311, 5.333, 22.532], [6.233, 9.223, 18.695], [4.56, 1.231, 22.96], [1.062, 7.925, 21.442], [0.855, 1.554, 17.663], [7.7, 2.039, 17.455], [2.813, 1.556, 21.144], [9.812, 6.81, 21.15], [8.062, 7.924, 21.441], [9.811, 9.337, 20.96], [6.477, 5.224, 19.014], [6.311, 6.81, 21.149], [2.812, 9.338, 20.957], [9.811, 5.332, 22.532], [9.81, 0.09, 22.541], [2.812, 5.333, 22.532], [0.901, 8.11, 19.306], [9.749, 4.347, 18.761], [1.062, 1.233, 22.956], [9.825, 9.516, 18.933], [6.312, 0.086, 22.539], [4.73, 9.145, 17.188], [8.829, 9.698, 15.85], [9.738, 3.092, 17.075], [1.105, 0.112, 19.036], [6.718, 0.702, 18.479], [3.352, 3.344, 17.079], [8.116, 8.552, 19.359], [9.811, 1.558, 21.146], [4.566, 9.289, 22.914], [4.765, 5.865, 15.796], [4.563, 4.037, 22.902], [4.319, 5.529, 18.631], [0.93, 1.863, 15.492], [9.198, 4.616, 14.607], [5.05, 3.926, 15.982], [9.813, 4.085, 20.944], [6.31, 1.558, 21.146], [8.061, 2.672, 21.427], [2.813, 6.811, 21.15], [4.469, 2.876, 19.335], [9.661, 2.765, 14.887], [2.812, 0.088, 22.54], [4.412, 8.061, 19.364], [1.062, 6.477, 22.961], [8.944, 8.076, 14.727], [3.159, 8.468, 11.808], [6.126, 3.635, 14.241], [4.549, 1.431, 17.935], [8.215, 6.246, 15.527], [2.577, 1.262, 14.327], [1.881, 2.431, 12.708], [3.778, 3.003, 14.433], [7.392, 9.229, 16.861], [8.27, 2.895, 19.234], [0.743, 7.048, 17.589]]}, "run_times": ["melt and quench of 2 cells with the learned potential PET-MAD, 64 runs (155 atoms): 1,879 to 5,284 s each on 4 vCPUs (AMD EPYC, Intel Xeon).", "r²SCAN relaxation, 128 runs (155 atoms): 81 to 1,087 s each on 16 vCPUs (AMD EPYC, Intel Xeon).", "HSE06 single point, 4 runs (155 atoms): 502 to 830 s each on 16 vCPUs (AMD EPYC, Intel Xeon)."]}